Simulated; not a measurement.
{"formula": "Tl3AsSe3", "space_group": "R3m", "property": "the band gap in LAK, TASK, mTASK or HLE17, semilocal stand-ins for a hybrid", "method": {"name": "a meta-GGA made for gaps, starting from the crystal as relaxed in r²SCAN+rVV10", "program": "VASP 6.6.1", "settings": {"functional": "TASK"}, "run_in": "TASK", "in_general": "Each meta-GGA is self-consistent on the ground state's structure and magnetic order, without spin–orbit coupling. In our tests against measured gaps, mean errors for s–p semiconductors and wide-gap insulators were: TASK +0.1 and −0.5 eV, mTASK +0.4 and +0.5, LAK −0.2 and −2.4, HLE17 −0.3 and −1.7, and r²SCAN −0.6 and −2.5. All were low for oxides with empty d shells, and TASK averaged −0.7 in oxides and fluorides. VASP gives the levels, and our own scripts find the band edges. Any check in GPAW calls Libxc through a wrapper of our own for LAK and HLE17, and makes some of its PAW files afresh.", "caveats": ["With Tl, Pb or Bi, TASK's gaps lay 0.9 eV over the measured ones on average in our 15 tests, partly for want of spin–orbit coupling."]}, "notes": ["With Tl, Pb or Bi, TASK's gaps lay 0.9 eV over the measured ones on average in our 15 tests, partly for want of spin–orbit coupling."], "structure": {"cell": {"a": 9.901, "c": 7.114}, "sites": [["Tl", "9b", 0.1288, 0.8712, 0], ["As", "3a", 0, 0, 0.5906], ["Se", "9b", 0.1257, 0.8743, 0.4428]], "relaxed_in": "r²SCAN+rVV10", "starting_structure": "a calculated one from the Materials Project"}, "values": {"band_gap_in_TASK_in_eV": 1.55, "excess_of_the_least_direct_gap_over_the_band_gap_in_TASK_in_eV": 0}, "notes_on_the_results": {"notes": ["Band gap in TASK, by VASP, on the structure that r²SCAN+rVV10 gave: 1.55 eV, direct, at the zone-boundary point k = (0, 1, 0.5). Here k is in the reciprocal axes of the conventional cell.", "Band gap in r²SCAN+rVV10 itself, by our DFT code in the ground state: 0.74 eV, direct, at the zone-boundary point k = (0, 1, 0.5)."]}, "run_times": {"this_calculation": ["VASP, TASK ground state and band-edge search (7 atoms, 100 k-points): 4.3 min on 16 vCPUs (AMD EPYC)."]}}